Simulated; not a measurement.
{"formula": "KLi4NbO5", "space_group": "P-1", "property": "point defect", "of": {"defect": "Ti on Nb's site"}, "method": {"name": "HSE06 supercell at one k-point, with the atoms held where r²SCAN left them after a search in PBEsol, and corrected for its size", "program": "VASP 6.6.1, with our DFT code for the band gap and the permittivities, and pydefect 0.10.1 for the correction"}, "notes": ["Charges from +3 to −1 were calculated, in a supercell of 88 atoms whose images lie 10.3 Å apart. There, at one mean-value k-point, away from Γ, VASP relaxed 15 defect structures with PBEsol, and then, with r²SCAN, the best at each charge that the defect held. A relaxation stops, often at its first step in the second functional, once it is predicted to gain under 4 meV more in the first or 8 meV in the second, and that gain is counted. One that runs out of steps may have up to 50 meV left. The size correction (after Kumagai and Oba) uses a static permittivity of 9.7 to 13.5 by axis.", "VASP then ran HSE06 on four of the defect's structures and on the perfect cell, with the atoms held. Those are the states that were stable in r²SCAN or might become so, with any other spin that lay lowest in PBEsol but that neither of the two could hold, and the hybrid hasn't tested any other charge. The valence-band top is the perfect cell's highest level, moved by r²SCAN's step from its k-point to the true top, and the gap of 5.6 eV is HSE06's by our DFT code.", "Where Ti has a partly filled d or f shell, its levels are less sure, since its structures and spins come from semilocal functionals, and a hybrid too can misplace such a shell.", "This Ti has no valence electron left to give once the defect's charge is −1, so at +1 the further holes are on the host's atoms. Only the nearest neighbours are listed, so longer bonds may be left out.", "In such a compound of Nb, HSE06's gap may be too wide as well as too narrow, and the levels' depths err with it.", "The remaining notes are on the crystal's structure and ground state.", "In a wide-gap oxide of Ti, V, Nb, Ta, Mo or W, the gap in r²SCAN is typically 0 to 15% below the measured edge of absorption, by our tests."], "caution": "Some of these results are doubtful; see the notes after them.", "structure": {"cell": {"a": 5.774, "b": 5.886, "c": 8.212, "alpha": 88.22, "beta": 79.08, "gamma": 60.74}, "sites": [["K", "2i", 0.1139, 0.237, 0.0829], ["Li", "2i", 0.0952, 0.6107, 0.4159], ["Li", "2i", 0.1603, -0.0018, 0.3788], ["Li", "2i", 0.3859, 0.6637, 0.1142], ["Li", "2i", 0.4079, 0.3956, 0.602], ["Nb", "2i", 0.3558, 0.9396, 0.6988], ["O", "2i", 0.0221, 0.8158, 0.2257], ["O", "2i", 0.2408, 0.7562, 0.553], ["O", "2i", 0.2799, 0.2351, 0.4659], ["O", "2i", 0.424, 0.7125, 0.869], ["O", "2i", 0.474, 0.1649, 0.7785]], "relaxed_in": "r²SCAN", "starting_structure": "a calculated one from the Materials Project"}, "values": {"host_band_gap_eV": 5.59, "stable_charges": null, "transition_levels": [{"charges": "+2/+1", "above_valence_band_eV": null, "below_conduction_band_eV": null}, {"charges": "+1/0", "above_valence_band_eV": null, "below_conduction_band_eV": null}, {"charges": "0/-1", "above_valence_band_eV": 1.29, "below_conduction_band_eV": 4.31}]}, "ground_state": {"method": "r²SCAN", "program": "our DFT code", "energy_above_hull_meV_per_atom": 0, "magnetic_order": "none"}, "notes_on_the_results": {"notes": ["The study in r²SCAN has these doubts. The closed shell at a charge of +1 came out unstable beside a stable open one, from whose structure it wasn't started. So a lower form or spin of it may have been missed, and its energy and levels aren't settled. The hybrid ran only on its structures, so a level beside a charge of +1 isn't settled here either.", "As the Fermi level rises through the gap, the defect's charge seems to go from +2 to +1, then 0, then −1. (+2/+1) isn't settled, and came out 0.64 eV above the valence-band top and 4.95 eV below the conduction-band bottom. (+1/0) isn't settled, and came out 0.65 eV above the valence-band top and 4.95 eV below the conduction-band bottom. (0/−1) lies 1.29 eV above the valence-band top and 4.31 eV below the conduction-band bottom.", "Counting from the valence-band top, the study from r²SCAN's energies, in the same gap, has (+2/0) at 0.47 eV; (0/−1) at 1.38 eV. Not all of that study's levels are settled.", "At a charge of −1, it has 5 O at 1.82 to 2.07 Å, where Nb had 5 O at 1.86 to 2.05 Å. At a charge of 0, with one unpaired electron and 86% of the atoms' spin on two O, it has 5 O at 1.79 to 1.97 Å, where Nb had 5 O at 1.86 to 2.05 Å. At a charge of +1, it has 6 O at 1.88 to 2.08 Å, where Nb had 5 O at 1.86 to 2.05 Å, and lies 0.4 Å off the site, and one O atom has moved 0.9 Å off its site, and two O have formed a bond of 1.51 Å. At a charge of +2, with one unpaired electron and 88% of the atoms' spin on two O, it has 5 O at 1.83 to 2.07 Å, where Nb had 5 O at 1.86 to 2.05 Å (of which 1 O is now 2.30 Å away), and lies 0.6 Å off the site, and one O atom has moved 1.6 Å off its site, and two O have formed a bond of 1.36 Å.", "At a charge of +2, HSE06 leaves a force of 1.1 eV/Å, net of any in the perfect cell, on an atom, so that state might gain up to some tenths of an eV by relaxing."], "on_the_method": {"known_error": "Only two deep acceptors' levels were checked, which were 0.06 and 0.13 eV deeper than measured."}}, "run_times": {"this_property": ["Our DFT code, r²SCAN single point (22 atoms, 48 k-points): 10 s on 4 vCPUs (AMD EPYC).", "Our DFT code, HSE06 single point with band energies (22 atoms, 24 k-points, bands at 5 k-points): 2.1 min on 16 vCPUs (AMD EPYC).", "Our DFT code, r²SCAN single point with band energies (22 atoms, 75 k-points, bands at 4 k-points): 7 s on 16 vCPUs (AMD EPYC).", "Our DFT code, r²SCAN DFPT Γ-point phonons, permittivity and Born charges with their ground state (22 atoms, 48 k-points, further k-points of its own for the field's response): 42 s on 16 vCPUs (AMD EPYC).", "pydefect, finite-size charge corrections, 19 runs: 2 to 3 s each on 4 vCPUs, summing to 42 s.", "Its runs, timed or not, include those on the perfect crystal, and the semilocal search for the defect's structures."]}}